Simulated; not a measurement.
{"formula": "HoCoGa", "space_group": "Pnma", "property": "magnetic ordering temperature, exchange couplings and magnons", "method": {"name": "r²SCAN linear response, with a classical Monte Carlo", "program": "Our DFT code and UppASD 6.0.2"}, "notes": ["The spins are turned slightly, with all the electrons free to relax, and the energy is mapped on E = −Σ J e·e over pairs of unit vectors, so a positive J favours parallel spins.", "The model leaves out anisotropy, which can hold a collinear order against a small gain.", "The Curie–Weiss temperature is much rougher than an ordering temperature, and can have the wrong sign where couplings compete.", "A coupling's neighbours are the number of such pairs that an atom of its first site has, on average.", "The remaining notes are on the crystal's structure and ground state.", "Ho is calculated as trivalent, with its 4f electrons held in the core, so their moment and levels are left out. Its PAW file is pslibrary's, regenerated with an added f projector that was set by agreement with VASP.", "r²SCAN puts the magnetic metals Cr, Fe and Co too low in energy beside many of their compounds, so one that has been made can seem unstable, most of all where that element is among its competing phases.", "r²SCAN can give a metal moments that are too large, or that the real one lacks, and can choose the wrong order."], "caution": "Some of these results are doubtful; see the notes after them.", "values": {"neel_temperature_without_4f_moments_K": null, "mean_field_temperature_without_4f_moments_K": null, "curie_weiss_temperature_without_4f_moments_K": -361, "model_keeps_the_order": false, "magnon_bandwidth_meV": null, "mean_spins_with_what_they_induce_μB": {"Co": 1.12}, "chief_couplings": [{"pair": "Co–Co", "distance_Å": 3.25, "neighbours": 2, "spins": "parallel", "J_meV": 15.3}, {"pair": "Co–Co", "distance_Å": 4.26, "neighbours": 4, "spins": "opposed", "J_meV": -15.2}, {"pair": "Co–Co", "distance_Å": 4.33, "neighbours": 2, "spins": "opposed", "J_meV": -12.2}, {"pair": "Co–Co", "distance_Å": 4.39, "neighbours": 2, "spins": "parallel", "J_meV": -21.5}, {"pair": "Co–Co", "distance_Å": 5.61, "neighbours": 2, "spins": "opposed", "J_meV": -2.3}, {"pair": "Co–Co", "distance_Å": 7.54, "neighbours": 4, "spins": "opposed", "J_meV": 2.2}]}, "structure": {"cell": {"a": 7.143, "b": 4.395, "c": 6.767}, "sites": [["Ho", "4c", 0.0219, 0.25, 0.195], ["Co", "4c", 0.3461, 0.25, 0.9304], ["Ga", "4c", 0.1945, 0.25, 0.6055]], "relaxed_in": "r²SCAN", "starting_structure": "a calculated one from the Materials Project"}, "ground_state": {"method": "r²SCAN", "program": "our DFT code", "energy_above_hull_meV_per_atom": 19, "magnetic_order_without_4f_moments": "antiferromagnetic"}, "notes_on_the_results": {"notes": ["In this calculation it is a metal. The 4f spins of Ho are left out, since those electrons are held in the core. So these results are for the other spins alone. In the real crystal the 4f spins couple to those, which can change the order, its temperature and its magnons, most where the other spins' own couplings are weak.", "All of one atom's couplings add up to: Co +94.5 meV. In such a sum each counts as positive where it favours this order. The model fades them out between 12 and 24 Å, and each sum is of the faded ones, though the chief couplings are given whole. Couplings that aren't listed change these sums markedly. In the model, parallel spins lie 94 meV per spin above this order, with the structure held.", "Cooled in UppASD, the model ends in a spiral or canted state, 8.5 meV per spin below this order. That gain is 15.2% of the cooled state's energy. In that state the Co–Co pairs at 4.26 Å that are opposed in this order have a mean cosine of −0.43, and the Co–Co pairs at 4.39 Å that are parallel in this order have a mean cosine of −0.62.", "In a classical Monte Carlo (UppASD) the cooled state orders at 285 K, against 431 K in mean field. Since that state isn't the collinear order that was calculated, neither of its temperatures is given as a value. Couplings from small turns may not hold so far from the calculated order, so they suggest only that turning some spins would lower it. Moments this small change their size as they turn, which the model leaves out, so the temperatures may be wrong by a factor of two or more.", "The response is on a k-mesh of 432 points, with a smearing of 0.1 eV.", "A metal's distant couplings converge slowly. In our test on 142 metals of up to 16 atoms, by the force theorem, a k-mesh 1.5 times as fine, with the couplings faded out by 36 Å, changed the mean-field temperature by a median 1%. It changed those stiffnesses and magnon speeds that we would give as values by a median 3%, and one in ten by over 14%, and it reversed the order's stability against small turns in 9 of the metals.", "The remaining notes are on the crystal's structure and ground state.", "Learned potentials relaxed some other structures of this formula and put them higher, and DFT didn't calculate them, so one may still be lower."]}, "run_times": {"this_property": ["Our DFT code, r²SCAN single point (12 atoms, 72 k-points, spin-polarised, light settings): 18 s on 4 vCPUs (AMD EPYC).", "Our DFT code, r²SCAN single point with exchange couplings (12 atoms, 432 k-points, spin-polarised): 7.0 min on 16 vCPUs (Intel Xeon).", "UppASD, classical Heisenberg Monte Carlo temperature scan with the model's ground state (4 spins and 2,180 couplings per cell, supercells of some thousands of spins): 6.4 min on 4 vCPUs (AMD EPYC).", "Together these used 2.3 vCPU-hours."]}}